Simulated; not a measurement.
{"formula": "Fe3CoNi6", "space_group": "P2_1/m", "property": "electric field gradients and quadrupole couplings", "method": {"name": "r²SCAN", "program": "our DFT code", "known_error": "In our tests on 74 crystals, none a known magnet or with a U, 83 quadrupole couplings lay typically 10% from the measured ones, but small ones can be far off, and in four salts with nearly degenerate d orbitals Fe's Mössbauer splittings were mostly 1.6 to 3 times too large."}, "notes": ["The gradients are for atoms at rest. Vzz is the tensor's principal value of largest size. A coupling is the size of eQVzz/h, for the isotope's tabulated quadrupole moment Q (Stone, IAEA, INDC(NDS)-0833, 2021). A site's number counts its element's sites in the structure's order.", "The gradients are those of the magnetic state, whose order, uneven filling of the orbitals or slight distortion can give a site a gradient or an asymmetry that the structure's symmetry forbids. Where it makes a site's atoms differ, the largest is given. An NQR line leaves out the hyperfine field of that order, which would split it.", "The remaining notes are on the crystal's structure and ground state.", "r²SCAN puts the magnetic metals Cr, Fe and Co too low in energy beside many of their compounds, so one that has been made can seem unstable, most of all where that element is among its competing phases.", "r²SCAN can give a metal moments that are too large, or that the real one lacks, and can choose the wrong order."], "caution": "Some of these results are doubtful; see the notes after them.", "structure": {"cell": {"a": 6.633, "b": 4.041, "c": 8.632, "beta": 109.07}, "sites": [["Fe", "2e", 0.0881, 0.25, 0.2348], ["Fe", "2e", 0.2971, 0.25, 0.0291], ["Fe", "2e", 0.694, 0.25, 0.6284], ["Co", "2e", 0.9021, 0.25, 0.4366], ["Ni", "2e", 0.1044, 0.25, 0.733], ["Ni", "2e", 0.2996, 0.25, 0.5365], ["Ni", "2e", 0.4983, 0.25, 0.3293], ["Ni", "2e", 0.4999, 0.25, 0.8318], ["Ni", "2e", 0.6947, 0.25, 0.1356], ["Ni", "2e", 0.8965, 0.25, 0.9325]], "relaxed_in": "r²SCAN", "starting_structure": "a calculated one from the Alexandria database"}, "values": {"sites": {"Fe1": {"Vzz_1e21_V_per_m2": -1.34, "asymmetry": 0.77}, "Fe2": {"Vzz_1e21_V_per_m2": 0.34, "asymmetry": 0.09}, "Fe3": {"Vzz_1e21_V_per_m2": 2.53, "asymmetry": 0.33}, "Co": {"Vzz_1e21_V_per_m2": 0.85, "asymmetry": 0.53, "Vzz_axis": "at 84° to its shortest bond (to Fe)", "isotope": "59Co", "quadrupole_coupling_size_MHz": 8.6, "highest_NQR_line_MHz": 1.79}, "Ni1": {"Vzz_1e21_V_per_m2": 1.1, "asymmetry": 0.41, "isotope": "61Ni", "quadrupole_coupling_size_MHz": 4.29, "highest_NQR_line_MHz": 2.2}, "Ni2": {"Vzz_1e21_V_per_m2": -1.36, "asymmetry": 0.7, "isotope": "61Ni", "quadrupole_coupling_size_MHz": 5.33, "highest_NQR_line_MHz": 2.87}, "Ni3": {"Vzz_1e21_V_per_m2": 0.85, "asymmetry": 0.67, "isotope": "61Ni", "quadrupole_coupling_size_MHz": 3.34, "highest_NQR_line_MHz": 1.79}, "Ni4": {"Vzz_1e21_V_per_m2": 0.57, "asymmetry": 0.53, "isotope": "61Ni", "quadrupole_coupling_size_MHz": 2.22, "highest_NQR_line_MHz": 1.16}, "Ni5": {"Vzz_1e21_V_per_m2": 0.88, "asymmetry": 0.15, "isotope": "61Ni", "quadrupole_coupling_size_MHz": 3.44, "highest_NQR_line_MHz": 1.73}, "Ni6": {"Vzz_1e21_V_per_m2": 3.22, "asymmetry": 0.07, "isotope": "61Ni", "quadrupole_coupling_size_MHz": 12.6, "highest_NQR_line_MHz": 6.31}}}, "ground_state": {"method": "r²SCAN", "program": "our DFT code", "energy_above_hull_meV_per_atom": 72, "magnetic_order": "ferromagnetic"}, "notes_on_the_results": {"notes": ["At Co, a coarser mesh of k-points changes the gradient by 5%.", "By Löwdin's projections, Co's d orbitals hold 7.76 electrons, and dxy + dx²−y² − (dxz + dyz)/2 − dz² is +0.03, with z along the axis of Vzz. These counts move charge from anions to cations, so they compare only between sites with like neighbours, and to about 0.03 electron. A positive imbalance makes Vzz more positive, but uneven p orbitals, which aren't counted, often outweigh it.", "The gradient at Ni1, Ni2, Ni3, Ni4, Ni5 and Ni6 is less sure than the known error says. In our repeats of gradients over 0.3 × 10²¹ V/m² that passed our other checks, our DFT code's and VASP's sizes differed by over a quarter at 17 of 48 sites of Ni and 12 of 44 of Ir, against 4% of all others.", "At Fe1, Fe2, Fe3, Ni1, Ni2, Ni3, Ni4, Ni5 and Ni6, a coarser mesh of k-points may change the gradient by up to a quarter, or by 0.04 × 10²¹ V/m² where it is small."]}, "run_times": {"this_property": ["Our DFT code, r²SCAN single point with electric field gradients, 2 runs (20 atoms, spin-polarised): 4.4 min (384 k-points) and 8.8 min (880 k-points) on 16 vCPUs (Intel Xeon).", "Our DFT code, r²SCAN single point (20 atoms, 384 k-points, spin-polarised): 4.9 min on 16 vCPUs (Intel Xeon).", "Together these used 4.8 vCPU-hours."]}}